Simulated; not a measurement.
{"formula": "SrO", "space_group": "Fm-3m", "property": "relaxed structure and ground state", "method": {"name": "PBE", "program": "dft", "in_general": "The crystal is relaxed with density functional theory in a plane-wave PAW code, using PBE, a GGA functional, with spin. DFT starts from a learned potential's guess (PET-MAD or PET-OMat) where that lies near the starting structure, and from the starting structure too where the guess goes far. A few collinear magnetic orders are tried wherever a moment survives, and the relaxation keeps the starting symmetry unless such an order lowers it. All this is at 0 K, for perfectly ordered crystals, without zero-point energy, spin–orbit coupling, a Hubbard U or long-range dispersion forces."}, "structure": {"cell": {"a": 5.195}, "sites": [["Sr", "4a", 0, 0, 0], ["O", "4b", 0.5, 0.5, 0.5]], "relaxed_in": "PBE", "starting_structure": "a measured one from the Crystallography Open Database", "before_relaxation": {"space_group": "Fm-3m", "cell": {"a": 5.143}, "sites": [["Sr", "4a", 0, 0, 0], ["O", "4b", 0.5, 0.5, 0.5]]}}, "values": {"volume_Å3_per_atom": 17.52, "density_g_per_cm3": 4.91, "formation_energy_eV_per_atom": -2.719, "band_gap_eV": 3.33, "least_direct_gap_eV": 3.42, "magnetic_order": "none"}, "measured": ["Measured at 298 K: a = 5.161 Å (Verbraeken et al., Journal of Materials Chemistry, 2009; COD 7200689). The relaxed volume is 2.0% larger.", "The calculation began from the structure of COD 7102430 (Hayward, Chemical Communications, 2004, doi:10.1039/b312792c)."], "notes_on_the_results": {"notes": ["Relaxed SrO: space group Fm-3m, 2 atoms in the primitive cell, 17.52 Å³ per atom, 4.91 g/cm³", "Neighbours: Sr has 6 O at 2.60 Å [SrO₆ octahedron]. O has 6 Sr at 2.60 Å. The shortest Sr–Sr distance is 3.67 Å.", "Formation energy: −2.719 eV per atom, from fcc Sr (space group Fm-3m) and O₂ molecules.", "Magnetism: no moments survive from a start with parallel spins.", "Band gap (PBE): 3.33 eV, indirect, from Γ to X. The least direct gap is 3.42 eV, at X."]}, "run_times": {"this_calculation": ["PBE single point, 2 runs (2 atoms): 1 s (7×7×7 k-mesh, spin-polarised) and 1 s (10×10×10 k-mesh) on 4 vCPUs (Intel Xeon).", "PBE relaxation (2 atoms, 7×7×7 k-mesh, 5 steps): 2 s on 4 vCPUs (Intel Xeon).", "PBE single point with band energies, 3 runs (2 atoms, 6×6×6 k-mesh): from 1 s (bands at 68 k-points) to 1 s (bands at 6 k-points) on 4 vCPUs (Intel Xeon), summing to 3 s.", "Together these used 28 vCPU-seconds."]}}